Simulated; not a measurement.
{"formula": "MgGa", "space_group": "Cmcm", "property": "optical response and colour of a metal", "method": {"name": "r²SCAN", "program": "dft", "known_error": "In our tests on 21 metals, its reflectance near 633 nm missed the measured one by 4 percentage points in the median, but by 19 to 28 in copper, TiN and AuAl₂, and in an earlier test by 38 in VN."}, "notes": ["The spectrum is that of independent particles, without local fields or spin–orbit coupling. The free electrons' damping isn't calculated, but taken as 0.1 eV. The transitions between bands are smeared by 0.1 eV, and their lifetimes, which would smooth peaks and dips, are left out.", "A reflectance is a flat surface's at normal incidence, and the colour is that of its mirror reflection in daylight. They and ε are means over polarisations. The film is free-standing and has that mean ε, and the sunlight is AM1.5G. The sphere is far smaller than the wavelength, and a value for a range is a mean over photon energy. The dip is the lowest clear local minimum from 390 to 750 nm, and its place is only rough.", "The lowest plasmon is taken as the first energy at which ε₁ rises through zero with an ε₂ under 2, or under 5 if that zero is sharp. The strongest peak of energy loss can lie far higher. Over 8 eV ε₁ often grazes zero, so the plasmon can be many eV wide, and another zero could have counted. Its energy hasn't been tested against measurement."], "values": {"unscreened_plasma_energy_of_free_electrons_eV": 6.67, "least_unscreened_plasma_energy_over_polarisations_eV": 4.9, "polarisation_of_plasmon_and_onset": "along a", "lowest_plasmon_eV": 13.12, "interband_onset_eV": null, "reflectance_percent": {"450 nm": 68, "550 nm": 62, "633 nm": 52, "650 nm": 51}, "permittivity_at_633_nm": {"ε1": 21, "ε2": 17}, "dip_in_reflectance": {"wavelength_nm": 740, "reflectance_percent": 46}, "interband_ε2": {"0.5 eV": 13, "0.75 eV": 8.8, "1 eV": 8.7, "1.25 eV": 8.5, "1.5 eV": 8.9, "2 eV": 21, "3 eV": 22, "5 eV": 3.6}, "colour_CIELAB": {"L*": 82, "a*": -3, "b*": -6, "C*": 7}, "sunlight_absorbed_by_an_opaque_piece_percent": 37, "daylight_through_a_10_nm_film_percent": 11, "width_of_hyperbolic_range_eV": 0.2, "absorption_of_a_small_sphere_in_water_um2_per_um3": {"400 to 700 nm": 8.5, "700 to 1350 nm": 6.7}, "mean_interband_ε2_from_800_to_2500_nm": 9.1}, "structure": {"cell": {"a": 3.99, "b": 9.687, "c": 4.091}, "sites": [["Mg", "4c", 0, 0.1411, 0.25], ["Ga", "4c", 0, 0.4232, 0.25]], "relaxed_in": "r²SCAN", "starting_structure": "a guess, made by putting other elements into another crystal's structure, and relaxing or resizing it with learned potentials"}, "ground_state": {"method": "r²SCAN", "program": "dft", "energy_above_hull_meV_per_atom": 0, "magnetic_order": "none"}, "notes_on_the_results": {"notes": ["The free electrons' plasma energy is 6.67 eV (7.8 along a, 4.9 along b and 6.9 along c). The plasmon is given for light polarised along a, where the crystal conducts best. That polarisation's ε₁ first rises through zero at 2.02 eV, but with an ε₂ of 13 that is too damped to count as a plasmon. The lowest zero that is sharp, or has little loss, is the plasmon at 13.12 eV.", "Up to 8 eV, the mean ε₂ of the transitions between bands has a local peak of 41 at 2.2 eV. For light polarised along a, the ε₂ of the transitions between bands is already over 1 at 0.3 eV, the lowest energy that is looked at, so no onset is given. A clear window, in which it stays under 1 just above the plasmon, is looked for only where the plasmon lies under 5 eV.", "At 633 nm, by axis, ε is −2.4 + 13i along a, 40 + 20i along b and 25 + 19i along c. Depending on the polarisation, it reflects 50% along a, 56% along b and 51% along c, a contrast of 5 points by the unrounded values.", "Between 0.5 and 5 eV, a small sphere of it in water absorbs with its most prominent peak at 1.60 eV, where its cross-section for each volume is 9.6 μm² per μm³ and ε is −6.5 + 9.7i for the polarisation that absorbs most. By 5 eV that cross-section has risen further, to 69. The sphere's plasmon needs ε₁ near −3.5 and a small ε₂.", "From 1.34 eV to 1.54 eV the crystal is hyperbolic: ε₁ is negative for one polarisation and positive for another, and in both larger in size than ε₂. The loss matters least at 1.47 eV, where ε is −12 + 8.3i along a, 13 + 9.0i along b and −0.41 + 13i along c. Its lower end is set by the positive ε₁, and just beyond it ε is 8.7 + 8.9i along b. Its upper end is set by the negative ε₁, and just beyond it ε is −8.6 + 8.9i along a."]}, "run_times": {"this_property": ["r²SCAN single point with independent-particle optics (4 atoms, 864 k-points, 432-point k-mesh for the optics, 48 bands, k·p interpolation between the k-points): 19 s on 4 vCPUs (AMD EPYC)."]}}